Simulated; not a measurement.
{"formula": "C20H15ClN2O", "space_group": "P-1", "property": "refractive index and optical absorption", "method": {"name": "r²SCAN+rVV10 by independent particles, moved to HSE06's gap, without excitons, local fields, phonons or spin–orbit coupling", "program": "dft", "known_error": "In our tests on three crystals of molecules or rare-gas atoms the refractive index was 6 to 9% too high, partly because their relaxed cells are denser than the measured ones."}, "notes": ["Local fields, which are strong in a molecule or a molecular ion, would lower the index most along its bonds, and can halve the birefringence, though they hardly changed a carbonate's.", "The onsets rest on HSE06's gap, which is too narrow in such crystals, and leave out excitons, which lower a real edge and so take back much of that error, or reverse it. In our two tests, that gap lay 0.3 and 0.4 eV above the measured edge of absorption.", "Coordinates of k are in the reciprocal axes of the conventional cell."], "caution": "The crystal's structure or ground state is in some doubt; see the notes after the results.", "structure": {"cell": {"a": 8.826, "b": 8.867, "c": 10.777, "alpha": 77.82, "beta": 67.13, "gamma": 85.99}, "sites": [["C", "2i", 0.0071, 0.3546, 0.126], ["C", "2i", 0.0098, 0.7122, 0.4014], ["C", "2i", 0.0252, 0.4261, 0.7615], ["C", "2i", 0.0788, 0.4678, 0.1637], ["C", "2i", 0.1007, 0.8369, 0.5445], ["C", "2i", 0.105, 0.2435, 0.0551], ["C", "2i", 0.1195, 0.8254, 0.412], ["C", "2i", 0.199, 0.9377, 0.564], ["C", "2i", 0.1965, 0.4333, 0.7255], ["C", "2i", 0.2364, 0.9188, 0.2988], ["C", "2i", 0.2507, 0.4631, 0.1297], ["C", "2i", 0.261, 0.5514, 0.7636], ["C", "2i", 0.2711, 0.2437, 0.024], ["C", "2i", 0.3073, 0.3233, 0.6622], ["C", "2i", 0.3162, 0.0295, 0.4506], ["C", "2i", 0.3339, 0.0204, 0.3185], ["C", "2i", 0.3441, 0.3539, 0.0616], ["C", "2i", 0.4315, 0.5653, 0.7282], ["C", "2i", 0.4648, 0.5394, 0.3395], ["C", "2i", 0.4722, 0.3366, 0.6306], ["H", "2i", 0.0055, 0.7674, 0.6304], ["H", "2i", 0.047, 0.1581, 0.0285], ["H", "2i", 0.1486, 0.7387, 0.1903], ["H", "2i", 0.1833, 0.9459, 0.6674], ["H", "2i", 0.2064, 0.7277, 0.8726], ["H", "2i", 0.2534, 0.9153, 0.1941], ["H", "2i", 0.259, 0.2289, 0.639], ["H", "2i", 0.3073, 0.5453, 0.1602], ["H", "2i", 0.346, 0.1561, 0.9722], ["H", "2i", 0.333, 0.5256, 0.3719], ["H", "2i", 0.3941, 0.1083, 0.4647], ["H", "2i", 0.4269, 0.0893, 0.2297], ["H", "2i", 0.475, 0.3475, 0.0389], ["H", "2i", 0.444, 0.7472, 0.4192], ["H", "2i", 0.4772, 0.6589, 0.755], ["O", "2i", 0.1021, 0.3563, 0.4983], ["N", "2i", 0.0468, 0.6869, 0.2701], ["N", "2i", 0.1577, 0.6492, 0.8367], ["Cl", "2i", 0.2806, 0.8587, 0.9671]], "relaxed_in": "r²SCAN+rVV10", "starting_structure": "a measured one from the Crystallography Open Database"}, "values": {"refractive_index_at_long_wavelengths": 1.93, "electronic_permittivity": 3.78, "refractive_index_at_589_nm": 2.09, "refractive_index_at_589_nm_by_polarisation": {"at 44° from c": 1.68, "at 17° from a": 2.28, "at 34° from b": 2.3}, "birefringence_at_long_wavelengths": 0.461, "birefringence_at_589_nm": 0.616, "abbe_number": null, "onset_of_direct_absorption_at_1_per_μm_eV": 2.43, "onset_above_band_gap_eV": 0.01, "onset_of_direct_absorption_at_10_per_μm_eV": 3.06, "direct_absorption_at_589_nm_per_μm": 0, "efficiency_of_an_ideal_solar_cell_0.5_μm_thick_by_direct_absorption_percent": 13.8}, "ground_state": {"method": "r²SCAN+rVV10", "program": "dft", "energy_above_hull_meV_per_atom": 184, "magnetic_order": "none"}, "notes_on_the_results": {"notes": ["Every transition is moved up by 0.59 eV, which makes the least direct gap 2.42 eV, as in HSE06. That is also its band gap.", "The transition across r²SCAN+rVV10's least direct gap, at the zone-boundary point k = (0.5, 0.5, 0.5), is weak: its Kane energy 2|p|²/m is 0.35 eV, as a mean over polarisations. The first transition at that point whose mean Kane energy is 1 eV or more lies 1.53 eV higher.", "Some polarisation reaches 1 per μm at 2.42 eV, and at 3.20 eV all of them do, a spread of 0.79 eV. The first polarisation lies at 35° from b and the last at 46° from c, 88° apart.", "Up to 9 eV, the mean ε₂, smoothed by 0.1 eV, has 5 peaks, of which the lowest in energy and the most prominent are 1.4 at 3.1 eV, 4.9 at 4.0 eV, 3.6 at 4.8 eV and 3.6 at 5.8 eV.", "The mean index rises by 0.2391 from 656 to 486 nm, for an Abbe number of 4.6, which doesn't count, since the crystal absorbs at or near those wavelengths.", "The mean indices, the absorption, its onsets and the efficiency are from n and k averaged over the three principal polarisations, whose permittivities are the eigenvalues of the complex tensor. The electronic permittivity is the mean of those eigenvalues in the static limit, and so needn't be the mean index squared.", "Sunlight (AM1.5G) offers 7.3 mA/cm² above the band gap of 2.42 eV, of which a film 500 nm thick on a mirror, with no reflection at its front, absorbs 7.1. With only the radiative loss of a perfect absorber with that gap, a film's efficiency would be 13.8%.", "The remaining notes are on the crystal's structure and ground state.", "In our tests on crystals of molecules, so narrow a gap in r²SCAN+rVV10 was typically 25 to 40% narrower than HSE06's, which may itself be too narrow."]}, "run_times": {"this_property": ["HSE06 single point with band energies (78 atoms, 12 k-points, bands at 6 k-points): 61 s on 32 vCPUs (Intel Xeon).", "r²SCAN+rVV10 single point with independent-particle optics (78 atoms, 36 k-points, 304 bands, k·p interpolation between the k-points): 77 s on 16 vCPUs (Intel Xeon).", "r²SCAN+rVV10 single point with independent-particle optics (78 atoms, 36 k-points, 1 k-point for the optics, 100 empty bands): 72 s on 16 vCPUs (AMD EPYC).", "Together these used 72 vCPU-minutes."]}}